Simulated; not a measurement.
{"formula": "YAl3(BO3)4", "space_group": "R32", "property": "the elastic constants, and the bulk, shear and Young's moduli", "method": {"name": "small strains, starting from the crystal as relaxed in revTPSS", "program": "VASP 6.6.1", "run_in": "revTPSS", "as_run": ["VASP strained the relaxed crystal, in revTPSS."], "by_quantity": ["bulk modulus: revTPSS, Hill's mean"], "in_general": "The cell is strained slightly along each independent direction, its atoms are relaxed, and the elastic constants are read from the stresses, in the ground state's own method and magnetic order. The moduli are Hill's means for a dense polycrystal at 0 K. They say how a perfect crystal gives at first, and nothing of when it yields or breaks. Our DFT code, VASP or ABINIT gives the forces and stresses, and our own scripts fit the constants to them. Outside our DFT code they also relax the atoms, and they correct VASP's stress for its cutoff."}, "notes": ["VASP strained the relaxed crystal, in revTPSS."], "values": {"bulk_modulus_in_GPa": 194, "shear_modulus_in_GPa": 83, "Young's_modulus_in_GPa": 218}, "structure": {"cell": {"a": 9.322, "c": 7.234}, "sites": [["Y", "3a", 0, 0, 0], ["Al", "9d", 0.4445, 0, 0], ["B", "3b", 0, 0, 0.5], ["B", "9e", 0.5569, 0, 0.5], ["O", "9e", 0.1488, 0, 0.5], ["O", "9e", 0.4085, 0, 0.5], ["O", "18f", 0.0328, 0.8161, 0.1881]], "relaxed_in": "revTPSS", "starting_structure": "a calculated one from the Materials Project"}, "notes_on_the_results": {"notes": ["Elastic constants in GPa (atoms relaxed under strains of about 1%, x along a and y in the plane of a and b): C₁₁ = 391, C₁₂ = 205, C₁₃ = 94.7, C₃₃ = 257, C₄₄ = 70.1, C₁₄ = 26.7.", "A polycrystal, by Hill's mean: bulk modulus 194 GPa, shear modulus 83.1 GPa, Young's modulus 218 GPa, Poisson's ratio 0.31."]}, "run_times": {"this_calculation": ["The learned potential PET-OMat, finite-difference Hessian to precondition DFT's relaxation, 5 runs (20 atoms): 10 to 14 s each on 4 vCPUs (AMD EPYC), summing to 66 s.", "VASP, revTPSS relaxation in a fixed cell for the elastic constants, 5 runs (20 atoms, 100 k-points): from 1.9 min (2 steps) to 5.5 min (3 steps) on 16 vCPUs (AMD EPYC), summing to 21 min.", "Together these used 5.6 vCPU-hours."]}}